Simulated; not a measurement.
{"formula": "AgAuF4", "space_group": "Immm", "property": "effective masses", "method": {"name": "r²SCAN+rVV10 without spin–orbit coupling or phonons, as the bare bands' conductivity masses, averaged over each edge's carriers at 300 K", "program": "The DFT code and BoltzTraP2 26.3.1"}, "notes": ["The layers lie in the ab plane.", "A carrier's mass is the harmonic mean over directions.", "The distance to the next band is the least at one k-point, among the states within 0.1 eV of the edge.", "Values are capped at 50 mₑ. A heavier mass is only rough, and the interpolation's noise can make it far too light.", "Coordinates of k are in the reciprocal axes of the conventional cell.", "The remaining notes are on the crystal's structure and ground state.", "r²SCAN+rVV10 puts Cu's and Ag's filled d levels too high, so such a compound's gap is typically 1 to 2 eV too narrow, and can close."], "caution": "Some of these results are doubtful; see the notes after them.", "values": {"electron_mass_mₑ": 3.8, "electron_masses_by_direction_mₑ": {"along b": 1.6, "along a": 7.0, "along c": 43}, "electron_mass_within_layers_mₑ": 2.6, "electron_density_of_states_mass_mₑ": 7.1, "effective_density_of_conduction_states_at_300_K_per_cm3": 4.7e+20, "conduction_bottom_at": "zone-boundary point k = (0, 0.5, 0.5)", "distance_to_the_next_conduction_band_eV": 1.75, "hole_mass_mₑ": 6.5, "hole_masses_by_direction_mₑ": {"along b": 3.5, "along a": 6.0, "along c": "over 50"}, "hole_mass_within_layers_mₑ": 4.4, "hole_density_of_states_mass_mₑ": 10, "effective_density_of_valence_states_at_300_K_per_cm3": 8.2e+20, "valence_top_at": "zone-boundary point k = (0.5, 0.5, 0)", "distance_to_the_next_valence_band_eV": 0.09}, "structure": {"cell": {"a": 3.215, "b": 5.961, "c": 9.714}, "sites": [["Ag", "2a", 0, 0, 0], ["Au", "2c", 0.5, 0.5, 0], ["F", "8l", 0, 0.2416, 0.3677]], "relaxed_in": "r²SCAN+rVV10", "starting_structure": "a calculated one from the Alexandria database"}, "ground_state": {"method": "r²SCAN+rVV10", "program": "dft", "energy_above_hull_meV_per_atom": 131, "magnetic_order": "none"}, "notes_on_the_results": {"notes": ["Holes, whose edge lies at the zone-boundary point k = (0.5, 0.5, 0): 3.45 mₑ along b, 6.03 along a and 250 along c, with a harmonic mean of 6.53. Within the layers the mass runs from 3.45 mₑ along b to 6.03 along a, with a harmonic mean of 4.39. Their density-of-states mass, with all bands and valleys, is 10.2 mₑ. At the edge's own wavevector, the next band lies 0.12 eV lower. Among the states within 0.1 eV of the edge, that vertical distance falls to about 0.09 eV.", "The gap of these bands, 1.77 eV, is well under HSE06's with spin–orbit coupling, 3.40, so their edges may be other states than the real ones, or have other shapes.", "The remaining notes are on the crystal's structure and ground state.", "The crystal's relaxation began in space group C2/m with 6 atoms in the primitive cell, and ended within 0.03 Å of the higher symmetry of space group Immm.", "The crystal lies 131 meV per atom above another structure of this formula, a measured one (COD 4331391) in space group I4/mcm."], "on_the_method": {"known_error": "We have no test on bands as narrow as its electrons' and holes', whose masses depend strongly on the functional, and whose real carriers often hop as small polarons."}}, "run_times": {"this_property": ["r²SCAN+rVV10 single point with band energies (6 atoms, 96 k-points, bands at 161 k-points): 15 s on 4 vCPUs (Intel Xeon).", "r²SCAN+rVV10 single point with band energies, 4 runs (6 atoms, 96 k-points): from 8 s (bands at 292 k-points) to 11 s (bands at 320 k-points) on 16 vCPUs (Intel Xeon), summing to 38 s.", "BoltzTraP2, band interpolation and Boltzmann transport (6 atoms, 5 bands, 676 irreducible k-points): 16 s on 4 vCPUs (AMD EPYC).", "Together these used 12 vCPU-minutes."]}}